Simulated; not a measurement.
{"series": "Core levels of the products of the adsorption of the hydrides of Ge, As, Se and Br on bare RuAl(110)", "what_changes": "the element", "about": "These values are gathered from the members' own records, and the series may have further members that aren't given here. A pair of members is compared in the methods that have both. The methods disagree on it if two put it in opposite orders, each by more than any stated margin, and it's otherwise too close to tell if one is within that margin. Signs are counted likewise. A percentage is null where the mean size is within the margin. Agreement between methods doesn't show that they're right.", "quantities": [{"quantity": "shift of the named atom's line from the free molecule's, in eV", "methods_and_checks": ["Plane-wave PAW DFT in VASP 6.6.1, as the difference of total energies with and without a core hole, corrected on a surface for the hole's periodic images. Each functional takes the same structure, which r²SCAN+rVV10 in our DFT code relaxed, mostly from a learned potential's proposal. Each element's binding energies are tied to one measured line, so the functionals' agreement on their size shows little, and it's their changes between members that test them. The runs have a frozen core, and on our test molecules r²SCAN's 2p shifts of Al, Si, P and S were on average 6 to 7% larger than all-electron PySCF's, by up to 0.6 eV, and some metals' were off by as large a share or more. A small shift whose initial- and final-state parts nearly cancel can be off by a larger one. A member with unlike atoms of an element gives the sort that its note names. Unless the quantity names an element, that atom can be of another element from one member to the next, as the one that binds comes first. Outside metals each face has its own zero, its vacuum level, so a change of binding energy between faces includes that of their potentials, and spectra wouldn't show it as it stands. Members can differ in their site and coverage, and their own records have the known errors."], "members": [{"member": "GeH4", "note": "3d5/2 of Ge in GeH2, bonded to 2 H, and to 2 Ru of the surface; counted from free GeH4's Ge bonded to 4 H; its sort is unchecked against measurements", "r²SCAN": -3.63, "RPBE": -3.64, "PBEsol": -3.44}, {"member": "AsH3", "note": "3d5/2 of As in AsH, bonded to H, and to 2 Ru and Al of the surface; counted from free AsH3's As bonded to 3 H; its sort is unchecked against measurements", "r²SCAN": -3.72, "RPBE": -3.74, "PBEsol": -3.49}, {"member": "HBr", "note": "3d5/2 of Br, bonded to 2 Ru and Al of the surface; counted from free HBr's Br bonded to H; its sort is unchecked against measurements", "r²SCAN": -3.55, "RPBE": -3.63, "PBEsol": -3.4}], "agreement": {"margin": 0.1, "all methods": {"on_each_member's_sign": {"agree": 3, "disagree": 0}, "on_each_pair's_order": {"agree": 0, "disagree": 0, "too_close_to_tell": 3}}, "RPBE against r²SCAN": {"on_each_member's_sign": {"agree": 3, "disagree": 0}, "on_each_pair's_order": {"agree": 1, "disagree": 0, "too_close_to_tell": 2}, "mean_difference": -0.0367, "mean_absolute_difference_as_percent_of_the_mean_size": 1.0, "mean_absolute_difference_in_changes_between_members_as_percent_of_their_mean_size": 41.2}, "PBEsol against r²SCAN": {"on_each_member's_sign": {"agree": 3, "disagree": 0}, "on_each_pair's_order": {"agree": 0, "disagree": 0, "too_close_to_tell": 3}, "mean_difference": 0.19, "mean_absolute_difference_as_percent_of_the_mean_size": 5.2, "mean_absolute_difference_in_changes_between_members_as_percent_of_their_mean_size": 47.1}}}, {"quantity": "shift from the substrate's own line, of a surface atom that the species has changed, in eV", "methods_and_checks": ["Plane-wave PAW DFT in VASP 6.6.1, as the difference of total energies with and without a core hole, corrected on a surface for the hole's periodic images. Each functional takes the same structure, which r²SCAN+rVV10 in our DFT code relaxed, mostly from a learned potential's proposal. Each element's binding energies are tied to one measured line, so the functionals' agreement on their size shows little, and it's their changes between members that test them. The runs have a frozen core, and on our test molecules r²SCAN's 2p shifts of Al, Si, P and S were on average 6 to 7% larger than all-electron PySCF's, by up to 0.6 eV, and some metals' were off by as large a share or more. A small shift whose initial- and final-state parts nearly cancel can be off by a larger one. A member with unlike atoms of an element gives the sort that its note names. Unless the quantity names an element, that atom can be of another element from one member to the next, as the one that binds comes first. Outside metals each face has its own zero, its vacuum level, so a change of binding energy between faces includes that of their potentials, and spectra wouldn't show it as it stands. Members can differ in their site and coverage, and their own records have the known errors."], "members": [{"member": "GeH4", "note": "3d5/2 of surface Ru bonded to H, 6 Al and 4 Ru, and to Ge of the species; its sort is unchecked against measurements", "r²SCAN": 0.23, "RPBE": 0.21, "PBEsol": 0.19}, {"member": "AsH3", "note": "3d5/2 of surface Ru bonded to H, 6 Al and 4 Ru, and to As of the species; its sort is unchecked against measurements", "r²SCAN": 0.35, "RPBE": 0.32, "PBEsol": 0.31}, {"member": "HBr", "note": "3d5/2 of surface Ru bonded to 6 Al and 4 Ru, and to Br of the species; its sort is unchecked against measurements", "r²SCAN": 0.03, "RPBE": 0.01, "PBEsol": 0.03}], "agreement": {"margin": 0.1, "all methods": {"on_each_member's_sign": {"agree": 2, "disagree": 0, "too_close_to_tell": 1}, "on_each_pair's_order": {"agree": 3, "disagree": 0}}, "RPBE against r²SCAN": {"on_each_member's_sign": {"agree": 2, "disagree": 0, "too_close_to_tell": 1}, "on_each_pair's_order": {"agree": 3, "disagree": 0}, "mean_difference": -0.0233, "mean_absolute_difference_as_percent_of_the_mean_size": 11.5, "mean_absolute_difference_in_changes_between_members_as_percent_of_their_mean_size": 3.1}, "PBEsol against r²SCAN": {"on_each_member's_sign": {"agree": 2, "disagree": 0, "too_close_to_tell": 1}, "on_each_pair's_order": {"agree": 3, "disagree": 0}, "mean_difference": -0.0267, "mean_absolute_difference_as_percent_of_the_mean_size": 13.1, "mean_absolute_difference_in_changes_between_members_as_percent_of_their_mean_size": 12.5}}}]}